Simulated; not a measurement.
{"conductor": "WSi2 (C11b)", "fault": "Si-rich antiphase boundary on (0 0 1), with the vector 1/3[0 0 -1]", "series": ["Planar faults in WSi2 (C11b)", "The Si-rich antiphase boundary on (0 0 1), with the vector 1/3[0 0 -1], in C11b conductors"], "method_of_the_energies": "Plane-wave PAW DFT in our DFT code, at 0 K, without vibrations or spin–orbit coupling. The periodic cell has 29 atoms, and two faults about 19 Å apart, which an inversion makes alike. r²SCAN relaxed its atoms (to 0.015 eV/Å, on a coarser mesh, and without the program's test for saddles) and its third vector. The energies are single points on a mesh of 1,156 k-points in the whole zone, in 2 layers along the normal, with a Gaussian smearing of 0.15 eV extrapolated to none, and with the search for lower electronic states on. Those in PBEsol and RPBE are on r²SCAN's structures, scaled evenly to each method's own bulk volume. The plane waves fade out smoothly around 450 eV in r²SCAN, 450 eV in PBEsol and 450 eV in RPBE. The fault's energy is the excess over the perfect crystal, on the same k-points in the plane, so that much of their error cancels. This fault is off the crystal's composition, so its energy depends on the chemical potential of Si. It's given at that of elemental Si, the highest possible, at which the compound needn't be stable. It rises by 1.55 J/m² for each eV by which that potential is lower.", "method_of_the_resistance": "Landauer transmission at zero bias between two semi-infinite perfect crystals, from plane-wave PAW DFT in our DFT code, in r²SCAN, PBEsol, LAK (the meta-GGA of Lebeda, Aschebrock and Kümmel) and PBEsol+SOC (with spin–orbit coupling), all on one structure. The junction's potential comes from a slab of 53 atoms, with about 25 Å or more of each crystal, k-points that span 38 Å or more, a Gaussian smearing of 0.1 eV and no search for lower electronic states. The program then solved that slab again with Fermi–Dirac occupations at 300 K, on k-points that it chose for an error of 2% in the resistance (1764 inequivalent ones in r²SCAN, where the table of runs counts the first run's). Each crystal's potential comes from a bulk run of its own. The plane waves fade out smoothly around 330 eV in r²SCAN, 330 eV in PBEsol, 570 eV in LAK and 330 eV in PBEsol+SOC. The conductance per area, G, is averaged over the electrons' energies at 300 K, with the atoms at rest, and is summed over 1,648 inequivalent k-points in r²SCAN, which the program refined. With G₁ and G₂ the perfect crystals' ballistic conductances, the specific resistance is 1/G − (1/G₁ + 1/G₂)/2, a formula that takes the arriving electrons' directions to be randomised. 1 fΩ m² is 10⁻¹⁵ Ω m². The junction is one fault of the periodic cell, cut midway to the next on each side, and not relaxed again.", "structure_found_by": "The crystal above a plane was moved by the vector, which has a part along the normal, so that atomic layers are missing or doubled there. The plane's place was chosen to leave it Si-rich. r²SCAN relaxed that from a shaken start, in its smallest repeat. So it's the sharp fault, with no search for a wider or rebuilt one.", "tests": "For four faults in Cu, Ru and NiAl, a cell about 1.5 times as long, on finer meshes, changed the energy by under 1% and the resistance by under 3%. On 15 ordered grain boundaries in 11 conductors, 25 Å of each crystal in the slab changed the resistance by at most 0.5%. As a second code, SIESTA with TBtrans repeated 21 of our smaller general boundaries and faults in PBEsol, on the same structures and by the same formula. Of those, 9 had guests, and all were drawn at random. Our DFT code's whole resistance differed from SIESTA's by a median 0.9%, and by at most 19%.", "lab_check": "We found no usable measurement of the resistance of a boundary or fault in such a compound. On elemental metals' clean boundaries this method missed its lab check, as in earlier studies, since real polycrystals resisted up to several times as much. These energies haven't been compared with measurements.", "geometry": {"r²SCAN_lattice_constants_A": [3.212, 3.212, 7.804], "further_slide_as_it_relaxed_A": 0.0, "Si_atoms_beyond_the_formula's_per_nm2": 9.7}, "doubts": ["Some of these results are doubtful; see the notes after them."], "energy_at_the_chemical_potential_of_elemental_Si_J_m2": {"r²SCAN": 2.704, "PBEsol": 2.095, "RPBE": 2.276}, "resistance": {"r²SCAN": {"specific_resistance_fOhm_m2": 3.14, "conductance_per_fOhm_m2": 0.09512, "perfect_crystal's_ballistic_conductance_per_fOhm_m2": 0.136, "percent_of_channels_reflected": 29.9, "program's_estimate_of_the_k_sum's_error_in_the_conductance_percent": 0.6}, "PBEsol": {"specific_resistance_fOhm_m2": 3.07, "conductance_per_fOhm_m2": 0.1028, "perfect_crystal's_ballistic_conductance_per_fOhm_m2": 0.15, "percent_of_channels_reflected": 31.6, "program's_estimate_of_the_k_sum's_error_in_the_conductance_percent": 0.4}, "LAK": {"specific_resistance_fOhm_m2": 3.49, "conductance_per_fOhm_m2": 0.08777, "perfect_crystal's_ballistic_conductance_per_fOhm_m2": 0.126, "percent_of_channels_reflected": 30.6, "program's_estimate_of_the_k_sum's_error_in_the_conductance_percent": 0.5}, "PBEsol+SOC": {"specific_resistance_fOhm_m2": 3.33, "conductance_per_fOhm_m2": 0.09853, "perfect_crystal's_ballistic_conductance_per_fOhm_m2": 0.147, "percent_of_channels_reflected": 32.9, "program's_estimate_of_the_k_sum's_error_in_the_conductance_percent": 0.5}}, "its_range_across_methods_as_percent_of_their_mean": 12.6, "resistivity_that_one_such_fault_across_a_line_every_10_nm_would_add_uOhm_cm": {"r²SCAN": 31.4, "PBEsol": 30.7, "LAK": 34.9, "PBEsol+SOC": 33.3}, "copper_by_the_same_methods": {"of": "the mean of six asymmetric high-angle grain boundaries", "specific_resistance_fOhm_m2": {"r²SCAN": 0.185, "PBEsol": 0.184, "LAK": 0.19}, "this_one's_over_that": {"r²SCAN": 17, "PBEsol": 17, "LAK": 18}}, "the_fault": {"about": "In r²SCAN, against the perfect crystal with as many atoms, so that the excess volume and the changes in pairs include the change of composition. An atom is disturbed if its dozen or so nearest neighbours lie, as a root mean square, over 0.26 Å from their places on either side, where one of the wrong element counts as missing.", "repeat's_area_A2": 10.3, "excess_volume_A3_per_A2": -0.01, "disturbed_atoms_per_nm2": 29.1, "thickness_of_their_layer_A": 2.5, "change_in_pairs_within_2.92_A_per_nm2": {"Si–Si": 32.3, "Si–W": -32.3, "W–W": 0.0}, "shortest_distances_A": {"Si–Si": {"here": 2.54, "in_the_bulk": 2.58}, "Si–W": {"here": 2.58, "in_the_bulk": 2.61}, "W–W": {"here": 3.21, "in_the_bulk": 3.21}}, "roomiest_hole's_distance_to_its_atoms_A": {"here": 1.74, "in_the_bulk": 1.74}}, "structure": {"repeat_in_the_plane_A": [[3.2116, 0.0, 0.0], [0.0, 3.2116, 0.0]], "lower_crystal": {"fills_the_heights_below_A": -0.644, "vectors_A": [[0.0, 3.2116, 0.0], [-3.2116, 0.0, 0.0], [1.6058, -1.6058, 3.9019]], "atoms_A": [["W", 0.0, 0.0, 0.0], ["Si", 0.0, 0.0, 2.613], ["Si", 0.0, 0.0, 5.191]]}, "atoms_between_A": [["W", 0.0, 0.0, 0.0], ["Si", 1.606, 1.606, 1.291], ["Si", -0.001, 0.0, 2.613], ["W", 1.605, 1.606, 3.905], ["Si", -0.001, 0.0, 5.193], ["Si", 1.605, 1.606, 6.517], ["W", -0.001, 0.0, 7.817], ["Si", 1.606, 1.606, 9.128], ["Si", 0.004, 0.001, 10.398], ["Si", 1.615, 1.607, 11.669], ["W", 0.01, 0.002, 12.979], ["Si", 1.616, 1.607, 14.28], ["Si", 0.011, 0.002, 15.603], ["W", 1.617, 1.607, 16.891], ["Si", 0.011, 0.002, 18.184]], "upper_crystal": {"fills_the_heights_above_A": 18.845, "vectors_A": [[0.0, 3.2116, 0.0], [-3.2116, 0.0, 0.0], [1.6058, -1.6058, 3.9019]], "atoms_A": [["W", 3.223, 3.213, 12.992], ["Si", 3.223, 3.213, 15.605], ["Si", 3.223, 3.213, 18.183]]}}, "notes_on_the_results": {"doubts": ["In r²SCAN, PBEsol, LAK and PBEsol+SOC: a crystal has few channels. "]}, "run_times": ["r²SCAN relaxation of the bulk, in our DFT code (3 atoms): 50 s on 16 vCPUs (AMD EPYC).", "r²SCAN relaxation of the faulted cell, in our DFT code (29 atoms): 36 s on 16 vCPUs (AMD EPYC).", "r²SCAN single points of the grains' perfect crystals, in our DFT code, 2 runs (3 atoms): 22 to 197 s each on 16 vCPUs (Intel Xeon, Intel Xeon 6975P-C).", "r²SCAN single point of the bicrystal, in our DFT code (29 atoms): 682 s on 16 vCPUs (Intel Xeon Platinum 8488C).", "PBEsol relaxation of the bulk, in our DFT code, 2 runs (2 to 3 atoms): 7 to 18 s each on one H200.", "PBEsol single point of the bicrystal, in our DFT code (29 atoms): 181 s on 16 vCPUs (AMD EPYC).", "PBEsol single points of the grains' perfect crystals, in our DFT code (3 atoms): 98 s on 16 vCPUs (Intel Xeon 6975P-C).", "RPBE relaxation of the bulk, in our DFT code, 2 runs (2 to 3 atoms): 6 to 15 s each on one H200.", "RPBE single point of the bicrystal, in our DFT code (29 atoms): 425 s on 16 vCPUs (Intel Xeon Platinum 8488C).", "RPBE single points of the grains' perfect crystals, in our DFT code (3 atoms): 164 s on 16 vCPUs (AMD EPYC 9755).", "r²SCAN relaxation of the bulk, in our DFT code (2 atoms): 6 s on one H200.", "r²SCAN single point of elemental Si, in our DFT code (2 atoms): 7 s on one H100.", "PBEsol single point of elemental Si, in our DFT code (2 atoms): 8 s on one H200.", "RPBE single point of elemental Si, in our DFT code (2 atoms): 7 s on one H200.", "r²SCAN transmission in our DFT code (53 atoms): 7,736 s on 32 vCPUs (AMD EPYC).", "PBEsol transmission in our DFT code (53 atoms): 3,752 s on 32 vCPUs (AMD EPYC).", "LAK transmission in our DFT code (53 atoms): 14,939 s on 32 vCPUs (AMD EPYC).", "PBEsol+SOC transmission in our DFT code (53 atoms): 1,787 s on one H100."]}